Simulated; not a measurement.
{"formula": "CuSO4", "space_group": "P-1", "property": "band gap", "method": {"name": "HSE06, without phonons or spin–orbit coupling", "program": "dft", "known_error": "In our tests on nine magnetic oxides of copper, HSE06's gap was always wider than the measured one, by 1.4 eV on average."}, "notes": ["Whether the gap is direct is judged in the zone of the magnetic cell, which is twice as large as the crystal's primitive cell and folds its bands.", "Excitations within a partly filled d shell can absorb light far below this gap.", "The remaining notes are on the crystal's structure and ground state.", "r²SCAN can choose the wrong magnetic order, or give one to a crystal that really has none."], "caution": "The crystal's structure or ground state is in some doubt; see the notes after the results.", "structure": {"cell": {"a": 4.805, "b": 4.64, "c": 7.391, "alpha": 84.8, "beta": 69.92, "gamma": 75.13}, "sites": [["Cu", "1a", 0, 0, 0], ["Cu", "1h", 0.5, 0.5, 0.5], ["S", "2i", 0.159, 0.413, 0.2329], ["O", "2i", -0.0784, 0.3089, 0.3931], ["O", "2i", -0.0612, 0.2613, 0.7907], ["O", "2i", 0.2251, 0.2561, 0.0523], ["O", "2i", 0.4467, 0.3374, 0.2809]], "relaxed_in": "r²SCAN", "starting_structure": "a calculated one from the Open Quantum Materials Database"}, "values": {"band_gap_eV": 3.86, "gap_type": "indirect, but nearly direct", "least_direct_gap_eV": 3.88, "sizes_of_the_largest_moments_within_atomic_spheres_μB": {"Cu": 0.79}}, "measured": ["Measured on CuSO4 (CuSO4 type, Pnma): ordered moment 0.8 μB (for Cu, neutron diffraction).", "Measured on CuSO4 (Pnma): ordered moment 0.83 μB (for Cu, 4.2 K)."], "ground_state": {"method": "r²SCAN", "program": "dft", "energy_above_hull_meV_per_atom": 18, "band_gap_eV": 1.53, "magnetic_order": "antiferromagnetic"}, "notes_on_the_results": {"notes": ["The remaining notes are on the crystal's structure and ground state.", "The crystal's relaxation moved far from the starting structure.", "The crystal lies 18 meV per atom above another structure of this formula, a measured one (COD 9009830) in space group Pnma."]}, "run_times": {"this_property": ["HSE06 single point (24 atoms, 32 k-points, spin-polarised): 57 s on 16 vCPUs (Intel Xeon)."]}}